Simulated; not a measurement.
{"what": "The least recoil energy that knocks H₂O off a surface, as in sputtering and in the ion step of plasma atomic layer etching", "surface": "α-cristobalite SiO₂(101) with 4.9 F per nm², then modified (added HF: 2 in the cell, or 1.2 per nm²)", "kick": "It's given to the group H₂O, led by its O, along the outward normal. All its atoms get the same velocity, whereas a real collision usually hits one. Of a recoil of the O alone, only 89% would be the motion of the group as a whole, so its threshold could be quite different.", "series": "Other records change the material, its ending, the modifier, its coverage, the kicked atoms or the angle.", "method": "Born–Oppenheimer molecular dynamics in plane-wave PAW DFT, with r²SCAN in VASP, a cutoff of 400 eV and no dipole correction. So these trajectories have PREC = Accurate, a tolerance of 2e-6 eV for the electrons, and steps at most two thirds as long. The cell has Γ alone, Gaussian smearing of 0.08 eV, whose free energy it follows, and the PAW files F, H, O and Si.", "search": "The kicked atoms are given one common velocity, and the rest start still, at 0 K. Velocity Verlet moves them on VASP's forces, with no thermostat and a time step that keeps each move under about 0.1 Å. As bonds stretch, the electrons are solved again from spin-polarised starts, and a lower state is taken. A trial near the threshold then goes back to about where that state became the lower. The energy that it still gains is added to the outward motion of the kicked atoms and their ligands. A trial ends once the leading atom has turned back, or has come clear, with whatever it carries, by 2.5 Å more than the covalent radii's sum and at least 4 Å, or by 0.8 Å less once it's over the whole slab and pulled by under 0.2 eV/Å. One that does neither in 1.6 ps or 1,050 steps, or that nears the slab's next image, counts as not leaving. One that is clear counts as leaving if it has energy to spare. That is its kinetic energy along the normal, less the binding that remains and the numerical drift of the total energy, of which a hot molecule, or one with atoms that weren't kicked, is charged only its rise's share. The binding comes from the slab and the fragment calculated apart, each neutral and as it stands. Kicks are tried until one that takes it off and one that doesn't lie within 6%. That assumes that a stronger kick never does less, which can fail where the atom runs into others or can take them with it. Where that seemed likely, a weaker kick was tried too.", "limits": "This is one site and one direction, and counts only the first flight. What leaves is taken to be neutral, and the electrons stay in their lowest state that was found. Their total spin is free to change, which a real flight may be too quick for, and would then cost more. There are no vibrations, which would spread the threshold, and no spin–orbit coupling, which would lower it for a heavy open-shell atom. It isn't the ion energy at which sputtering begins, since an ion passes on only part of its energy, and that has to be turned outwards.", "check_against_measurements": "Three thresholds in r²SCAN were checked against electron-beam damage. A threshold's largest part is the energy to free an atom, which was checked by 24 elements' cohesive energies, without zero-point or spin–orbit terms. In r²SCAN those are a mean of 0.36 eV (6%) off, and the differences between elements 0.51 eV (25%), of which 94% have the right sign. The three thresholds meet the marks that were set beforehand, and those differences miss theirs, of 20%. Neither check has a surface of this sort, so it's unchecked.", "slab": "F₁₀H₁₀O₅₆Si₃₂, over 163 Å². The slab was cut from the bulk crystal, with two sheets of tetrahedra. Its lowest layers are held at the bulk's places, and their cut bonds are capped with H. Its top was annealed with the learned potential PET-MAD-S 1.6, and r²SCAN+rVV10 then chose among several forms. The modified layer is the lowest, in r²SCAN+rVV10 in our DFT code, of those that learned potentials proposed after 4,449 trial structures. A plasma leaves a layer that is less ordered, and often thicker. Its lattice is r²SCAN+rVV10's, from our DFT code. Its free atoms were relaxed in r²SCAN in VASP, to a largest force of 0.03 eV/Å.", "threshold_in_r²SCAN": {"eV": 0.257, "between_eV": [0.2436, 0.257], "found": "where the spare energy vanishes, by interpolation", "the_O_leaves_just_above_it_as": "H₂O", "ratio_to_the_frozen_removal_energy": 0.97}, "the_kicked_atoms": {"about": "In r²SCAN, before the kick. Bonds are judged by distance, up to 1.25 times the covalent radii's sum, but none is counted between a compound's cations, and only one for an H on a non-metal. Bader's charges scatter by about 0.1 e between like atoms.", "kicked_mass_Da": 18.0, "depth_of_the_O_under_the_highest_atom_Å": 0.46, "bonds_to_the_rest_Å": "none", "bonds_within_the_group_Å": {"O–H": [0.96, 0.96]}, "nearest_contact": "H–F, at 1.87 Å. With no bond by that rule, it may still be held by its charge or by hydrogen bonds.", "Bader_charges_e": {"the_kicked_O": -1.29, "the_whole_group": 0.01}, "the_slab's_gap_on_these_k_points_eV": 5.81}, "frozen_removal_energy": {"about": "The energy to take the kicked atoms far away with every atom frozen, theirs and the slab's, as single points on the r²SCAN structure. The slab and the free atoms are each neutral, and each the lowest that a few starting spins led to. The other methods start from r²SCAN's electronic states, and only rVV10 has long-range dispersion. Nothing relaxes, so it's more than a desorption energy.", "eV": {"r²SCAN": 0.27, "r²SCAN+rVV10": 0.36, "PBEsol": 0.21, "RPBE": -0.07, "HSE06": 0.15}, "the_methods": "disagree on its sign", "spread_eV": 0.43, "spread_%_of_r²SCAN's": 162.6, "moments_in_r²SCAN_μB": {"free H₂O": 0, "the slab that is left": 0.0}}, "trials_in_r²SCAN": [{"kick_eV": 0.2436, "outcome": "H₂O comes clear, but would fall back", "after_fs": 271, "steps_calculated": 271, "highest_rise_of_the_group's_centre_Å": 3.08, "kinetic_energy_along_the_normal_eV": 0.05, "binding_that_remains_eV": 0.06, "spare_eV": -0.01, "drift_of_the_total_energy_%_of_the_kick": 1.5}, {"kick_eV": 0.257, "outcome": "H₂O leaves", "after_fs": 251, "steps_calculated": 251, "highest_rise_of_the_group's_centre_Å": 3.04, "kinetic_energy_along_the_normal_eV": 0.07, "binding_that_remains_eV": 0.06, "spare_eV": 0.0, "drift_of_the_total_energy_%_of_the_kick": 1.5}], "the_slowest_flight_that_left": {"about": "In r²SCAN, after the kick of 0.257 eV. The rise, the kinetic energy and the pull are along the normal, for the centre of mass of the kicked atoms with any ligands that hung on them, less any that have broken away. Their moment is that within the PAW spheres, which hold only part of it.", "columns": ["fs", "rise_Å", "kinetic_energy_eV", "the_cell's_potential_energy_eV", "pull_back_eV_per_Å", "moment_μB"], "rows": [[31.0, 0.5, 0.22, 0.03, 0.1, 0.0], [66.0, 1.01, 0.17, 0.05, 0.08, 0.0], [104.0, 1.5, 0.14, 0.05, 0.04, 0.0], [146.0, 2.0, 0.12, 0.05, 0.04, 0.0], [193.0, 2.51, 0.09, 0.06, 0.06, 0.0], [247.0, 3.01, 0.07, 0.09, 0.04, 0.0]], "hardest_pull_eV_per_Å": 0.11, "at_a_rise_of_Å": 0.47, "as_H₂O_comes_clear": {"angle_from_the_normal_deg": 9, "kinetic_energy_of_its_sideways_motion_eV": 0.0, "kinetic_energy_of_its_rotation_and_vibration_eV": 0.01, "kinetic_energy_of_the_slab_eV": 0.09, "largest_move_of_an_atom_of_the_slab_Å": 0.67}}, "tests_of_the_method": {"The frozen removal energy in r²SCAN on a shifted 2×2 mesh": {"eV": 0.27, "difference_eV": 0.0, "difference_%": 0.4}}, "structure": {"about": "In Å, with atoms counted from 0.", "cell": [[12.857, 0.0, 0.0], [-2.052, 12.692, 0.0], [0.0, 0.0, 23.0]], "symbols": ["O", "O", "O", "O", "Si", "Si", "Si", "Si", "O", "O", "O", "O", "Si", "Si", "Si", "Si", "O", "O", "O", "O", "O", "O", "O", "O", "Si", "Si", "Si", "Si", "O", "O", "O", "O", "H", "H", "H", "H", "H", "H", "H", "H", "Si", "Si", "Si", "Si", "O", "O", "O", "O", "O", "O", "O", "O", "O", "O", "O", "O", "O", "O", "O", "O", "Si", "Si", "Si", "Si", "O", "O", "O", "O", "Si", "Si", "Si", "Si", "O", "O", "O", "O", "O", "O", "O", "O", "Si", "Si", "Si", "Si", "O", "O", "O", "O", "Si", "Si", "Si", "Si", "O", "O", "O", "O", "F", "F", "F", "F", "F", "F", "F", "F", "F", "H", "F", "H"], "positions": [[7.535, 10.621, 3.332], [5.86, 1.102, 3.332], [11.262, 7.448, 3.332], [2.133, 4.275, 3.332], [8.264, 12.061, 3.355], [6.589, 2.542, 3.355], [-0.866, 8.888, 3.355], [2.862, 5.715, 3.355], [9.266, 0.518, 3.774], [5.539, 3.691, 3.774], [10.942, 10.037, 3.774], [1.812, 6.864, 3.774], [3.929, 9.813, 3.843], [2.254, 0.294, 3.843], [7.656, 6.64, 3.843], [11.383, 3.467, 3.843], [5.402, 9.162, 3.898], [1.675, 12.335, 3.898], [9.129, 5.989, 3.898], [0.0, 2.816, 3.898], [4.058, 11.358, 4.29], [2.383, 1.84, 4.29], [7.785, 8.186, 4.29], [11.512, 5.013, 4.29], [6.907, 9.536, 4.345], [5.232, 0.017, 4.345], [10.634, 6.363, 4.345], [1.505, 3.19, 4.345], [9.48, 12.096, 4.414], [7.806, 2.577, 4.414], [0.351, 8.923, 4.414], [4.078, 5.75, 4.414], [8.755, 12.333, 2.0], [7.08, 2.814, 2.0], [-0.375, 9.16, 2.0], [3.353, 5.987, 2.0], [3.405, 9.703, 2.474], [1.73, 0.184, 2.474], [7.132, 6.53, 2.474], [10.859, 3.357, 2.474], [9.105, 1.72, 4.841], [5.376, 4.894, 4.846], [10.778, 11.235, 4.855], [1.651, 8.065, 4.849], [2.954, 9.022, 4.863], [-0.776, 12.192, 4.862], [6.681, 5.848, 4.866], [10.405, 2.678, 4.865], [6.94, 10.16, 5.839], [5.252, 0.643, 5.838], [10.607, 6.932, 5.854], [1.542, 3.826, 5.831], [8.92, 1.111, 6.323], [5.182, 4.322, 6.342], [10.603, 10.659, 6.358], [1.488, 7.49, 6.351], [5.834, 8.515, 7.528], [1.87, 11.677, 7.347], [9.445, 5.373, 7.665], [0.198, 2.216, 7.363], [6.434, 9.996, 7.357], [4.688, 0.406, 7.329], [10.186, 6.776, 7.404], [0.993, 3.62, 7.333], [5.293, 11.095, 7.696], [3.662, 1.578, 7.739], [9.799, 6.791, 10.516], [-0.007, 4.813, 7.737], [9.531, 1.276, 7.809], [5.818, 4.467, 7.822], [-1.649, 10.868, 7.846], [2.137, 7.675, 7.825], [11.004, 0.617, 7.891], [7.297, 3.821, 7.846], [-0.205, 10.165, 7.976], [3.634, 7.078, 7.861], [2.229, 9.234, 8.229], [-1.463, 12.444, 8.169], [5.976, 6.01, 8.266], [9.695, 2.831, 8.202], [5.126, 7.365, 8.392], [1.314, 10.545, 8.346], [8.772, 4.128, 8.414], [12.503, 1.046, 8.312], [7.633, 10.287, 8.387], [5.895, 0.444, 8.403], [11.51, 6.966, 8.286], [2.221, 3.641, 8.384], [5.157, 12.29, 8.78], [3.514, 2.781, 8.805], [8.737, 10.343, 9.529], [-0.147, 6.028, 8.796], [8.516, 0.534, 8.814], [4.839, 3.694, 8.844], [10.217, 10.219, 8.941], [1.215, 6.882, 8.881], [5.087, 7.818, 9.905], [1.4, 11.097, 9.824], [8.646, 4.37, 9.974], [12.527, 1.559, 9.804], [8.467, 9.198, 10.584], [3.289, 2.197, 10.25], [-0.434, 5.425, 10.221], [4.992, 11.683, 10.226], [9.15, 7.935, 7.7], [-3.365, 5.999, 10.972], [8.61, 11.688, 10.342], [9.24, 7.513, 10.825]], "held_atoms": [0, 1, 2, 3, 4, 5, 6, 7, 8, 9, 10, 11, 12, 13, 14, 15, 16, 17, 18, 19, 20, 21, 22, 23, 24, 25, 26, 27, 28, 29, 30, 31, 32, 33, 34, 35, 36, 37, 38, 39], "kicked_atoms": [66, 105, 107], "direction_of_the_kick": [0, 0, 1], "moves_of_over_0.2_Å_by_the_end_of_the_trial_at_0.257_eV": {"O 56": [-0.21, 0.02, -0.07], "O 58": [-0.08, -0.1, -0.41], "O 66": [0.29, 0.03, 3.15], "O 84": [-0.05, -0.23, 0.04], "O 86": [-0.28, -0.15, 0.11], "Si 90": [-0.01, -0.36, 0.0], "O 95": [-0.22, 0.12, -0.03], "F 98": [0.29, 0.52, -0.22], "F 100": [0.2, -0.58, -0.27], "F 104": [-0.18, -0.14, -0.09], "H 105": [1.2, 0.22, 2.24], "F 106": [-0.11, -0.55, 0.24], "H 107": [0.19, -0.48, 2.17]}}, "run_times": ["r²SCAN relaxation in VASP (108 atoms): 520 s on 32 vCPUs (AMD EPYC).", "single point in VASP (r²SCAN), 6 runs (105 to 108 atoms): 58 to 185 s each on 32 vCPUs (AMD EPYC, Intel Xeon).", "single points of a free atom or molecule in VASP, in several spin states (r²SCAN), 3 runs (3 atoms): 43 to 70 s each on 16 vCPUs (AMD EPYC, Intel Xeon).", "a leg of a r²SCAN trajectory in VASP, 12 runs (108 atoms): 2,207 to 4,656 s each on 32 vCPUs (AMD EPYC).", "single points in VASP (r²SCAN, r²SCAN+rVV10, PBEsol, RPBE), 2 runs (105 to 108 atoms): 99 to 119 s each on 32 vCPUs (AMD EPYC).", "single points of a free atom or molecule in VASP, in several spin states (r²SCAN, r²SCAN+rVV10, PBEsol, RPBE) (3 atoms): 41 s on 16 vCPUs (Intel Xeon).", "r²SCAN single point in VASP, with Bader's charges by critic2 (108 atoms): 148 s on 32 vCPUs (Intel Xeon).", "single points in VASP (r²SCAN, HSE06), 2 runs (105 to 108 atoms): 397 to 464 s each on 32 vCPUs (AMD EPYC, Intel Xeon).", "single points of a free atom or molecule in VASP, in several spin states (r²SCAN, HSE06) (3 atoms): 47 s on 16 vCPUs (AMD EPYC)."]}